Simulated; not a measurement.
{"formula": "La2Ni5Si4", "space_group": "Fmmm", "property": "optical response and colour of a metal", "method": {"name": "r²SCAN", "program": "dft", "known_error": "In our tests on 21 metals, its reflectance near 633 nm missed the measured one by 4 percentage points in the median, but by 19 to 28 in copper, TiN and AuAl₂, and in an earlier test by 38 in VN."}, "notes": ["The spectrum is that of independent particles, without local fields or spin–orbit coupling. The free electrons' damping isn't calculated, but taken as 0.1 eV. The transitions between bands are smeared by 0.1 eV, and their lifetimes, which would smooth peaks and dips, are left out.", "A reflectance is a flat surface's at normal incidence, and the colour is that of its mirror reflection in daylight. They and ε are means over polarisations. The film is free-standing and has that mean ε, and the sunlight is AM1.5G. The sphere is far smaller than the wavelength, and a value for a range is a mean over photon energy.", "r²SCAN misplaces the f levels of La, so the transitions from or to them are unreliable.", "The lowest plasmon is taken as the first energy at which ε₁ rises through zero with an ε₂ under 2, or under 5 if that zero is sharp. The strongest peak of energy loss can lie far higher. Over 8 eV ε₁ often grazes zero, so the plasmon can be many eV wide, and another zero could have counted. Its energy hasn't been tested against measurement."], "structure": {"cell": {"a": 5.533, "b": 9.836, "c": 12.83}, "sites": [["La", "8i", 0, 0, 0.3608], ["Ni", "4a", 0, 0, 0], ["Ni", "8e", 0.25, 0.25, 0], ["Ni", "8f", 0.25, 0.25, 0.25], ["Si", "16m", 0, 0.1568, 0.1289]], "relaxed_in": "r²SCAN", "starting_structure": "a calculated one from the Alexandria database"}, "values": {"unscreened_plasma_energy_of_free_electrons_eV": 3.81, "least_unscreened_plasma_energy_over_polarisations_eV": 3.58, "polarisation_of_plasmon_and_onset": "along a", "lowest_plasmon_eV": 15.55, "interband_onset_eV": null, "reflectance_percent": {"450 nm": 41, "550 nm": 44, "633 nm": 43, "650 nm": 43}, "permittivity_at_633_nm": {"ε1": 2.7, "ε2": 12}, "interband_ε2": {"0.5 eV": 59, "0.75 eV": 28, "1 eV": 22, "1.25 eV": 14, "1.5 eV": 12, "2 eV": 12, "3 eV": 9.5, "5 eV": 10}, "colour_CIELAB": {"L*": 72, "a*": -1, "b*": 2, "C*": 3}, "sunlight_absorbed_by_an_opaque_piece_percent": 48, "daylight_through_a_10_nm_film_percent": 34, "width_of_hyperbolic_range_eV": 0.0, "absorption_of_a_small_sphere_in_water_um2_per_um3": {"400 to 700 nm": 18, "700 to 1350 nm": 8.7}, "mean_interband_ε2_from_800_to_2500_nm": 23}, "ground_state": {"method": "r²SCAN", "program": "dft", "energy_above_hull_meV_per_atom": 85, "magnetic_order": "none"}, "notes_on_the_results": {"notes": ["The free electrons' plasma energy is 3.81 eV (4.2 along a, 3.6 along b and 3.7 along c). The plasmon is given for light polarised along a, where the crystal conducts best. That polarisation's ε₁ first rises through zero at 1.35 eV, but with an ε₂ of 10 that is too damped to count as a plasmon. The lowest zero that is sharp, or has little loss, is the plasmon at 15.55 eV.", "Up to 8 eV, the mean ε₂ of the transitions between bands has a local peak of 11 at 5.4 eV. For light polarised along a, the ε₂ of the transitions between bands is already over 1 at 0.3 eV, the lowest energy that is looked at, so no onset is given. A clear window, in which it stays under 1 just above the plasmon, is looked for only where the plasmon lies under 5 eV.", "At 633 nm, by axis, ε is 3.4 + 15i along a, 4.8 + 11i along b and −0.24 + 11i along c. Depending on the polarisation, it reflects 45% along a, 38% along b and 45% along c, a contrast of 7 points.", "The absorption of a small sphere of it in water has no strong, clear peak between 0.5 and 5 eV, but rises to 41 μm² per μm³ by 5 eV. The sphere's plasmon needs ε₁ near −3.5 and a small ε₂.", "From 1.29 eV to 1.97 eV, ε₁ is negative for one polarisation and positive for another, and that is the widest of several such stretches. But to count as hyperbolic it has to be larger in size than ε₂ in both, and no such range is 0.05 eV wide. Within that stretch it comes nearest at 1.61 eV, where ε is 5.6 + 12i along a, −2.0 + 12i along b and −5.8 + 12i along c."]}, "run_times": {"this_property": ["r²SCAN single point with independent-particle optics (11 atoms, 8×8×8 k-mesh, 169 bands, k·p interpolation between the k-points): 3.1 min on 4 vCPUs (Intel Xeon)."]}}